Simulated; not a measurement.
{"formula": "Ti3TaSn2C2", "space_group": "P3m1", "property": "Bader charges", "method": {"name": "r²SCAN, with Bader's analysis of the density", "program": "our DFT code", "known_error": "In our tests on over 100 crystals, our DFT code's and VASP's mean charges of an element differed by 0.01 e in the median, and by about 0.3 e at most, in perchlorates, where our DFT code's match a calculation with all the electrons."}, "notes": ["Sites are numbered by element in the order of the structure's list, and are given only where an element's atoms differ by 0.05 e or more.", "A Bader charge is not an oxidation state: in a salt it's usually smaller, and in an alloy it also counts how the atoms share the space.", "Our own script averages the atoms' charges, and gives any maximum of the density on a bond between two like atoms of a non-metal or metalloid to those atoms.", "Electrons between the atoms, as in an electride, count as an atom's unless the density has a maximum there.", "The values leave out spin–orbit coupling.", "The remaining notes are on the crystal's structure and ground state.", "r²SCAN puts grey tin, the reference for Sn, about 0.1 eV per atom too far below white tin, the metal (against the real difference in Mehl et al., arXiv:2010.07168). So a metal's formation energy can be about 0.1 eV too high for each Sn atom, as our fit to measured intermetallics also finds, with a wide scatter. That changes its energy above the hull only where elemental Sn is a competing phase."], "values": {"mean_charges_e": {"Ti": 1.49, "Ta": 1.32, "Sn": -0.82, "C": -2.08}, "charges_of_unlike_sites_e": {"Sn1": -0.75, "Sn2": -0.88, "C1": -2.11, "C2": -2.05}, "mean_basin_volumes_Å3": {"Ti": 9.8, "Ta": 14.1, "Sn": 25.0, "C": 13.2}}, "structure": {"cell": {"a": 3.165, "c": 13.833}, "sites": [["Ti", "1a", 0, 0, 0], ["Ti", "1a", 0, 0, 0.3345], ["Ti", "1b", "1/3", "2/3", 0.495], ["Ta", "1b", "1/3", "2/3", 0.8311], ["Sn", "1a", 0, 0, 0.6616], ["Sn", "1b", "1/3", "2/3", 0.1669], ["C", "1c", "2/3", "1/3", 0.4146], ["C", "1c", "2/3", "1/3", 0.9197]], "relaxed_in": "r²SCAN", "starting_structure": "a calculated one from the Open Quantum Materials Database"}, "ground_state": {"method": "r²SCAN", "program": "our DFT code", "energy_above_hull_meV_per_atom": 24, "magnetic_order": "none"}, "run_times": {"this_property": ["Our DFT code, r²SCAN single point with Bader charges (8 atoms, 972 k-points): 31 s on 4 vCPUs (AMD EPYC)."]}}